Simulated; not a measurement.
{"series": "The coherent twin boundary on (1 1 1) in fcc Al, by normal strain", "what_changes": "the normal strain", "about": "These values are gathered from the members' own records, and the series may have further members that aren't given here. A pair of members is compared in the methods that have both. The methods disagree on it if two put it in opposite orders, each by more than any stated margin, and it's otherwise too close to tell if one is within that margin. Signs are counted likewise. A percentage is null where the mean size is within the margin. Agreement between methods doesn't show that they're right.", "quantities": [{"quantity": "the fault's energy, in mJ/m²", "methods_and_checks": [{"for": ["−3% of normal strain", "+3% of normal strain"], "about": "r²SCAN relaxed a member in the DFT code, with plane waves and PAW, and any other functional is a single point on that structure, scaled to its own volume but for HSE06 and TASK. The strain lies along the normal, with the plane's lattice held. Every functional's energy is at r²SCAN's constant normal stress, and counts the work done against that, which is most of the strain's effect, so their agreement on it says little. Against measured intrinsic faults in eight fcc metals, three of them from compilations, the median error was 7% (11 mJ/m²) in r²SCAN, 9% in PBEsol and 21% in RPBE. Other stackings weren't checked, nor any hcp metal but Co. The effect of strain or of carriers hasn't been checked against measurements."}, {"for": ["none"], "about": "r²SCAN relaxed a member in the DFT code, with plane waves and PAW, and any other functional is a single point on that structure, scaled to its own volume but for HSE06 and TASK. Against measured intrinsic faults in eight fcc metals, three of them from compilations, the median error was 7% (11 mJ/m²) in r²SCAN, 9% in PBEsol and 21% in RPBE. Other stackings weren't checked, nor any hcp metal but Co."}], "members": [{"member": "−3% of normal strain", "r2SCAN": 75.4, "PBEsol": 67.8, "RPBE": 65.2, "LDA": 71.3}, {"member": "none", "r2SCAN": 63.5, "PBEsol": 54.3, "RPBE": 51.8, "LDA": 57.0}, {"member": "+3% of normal strain", "r2SCAN": 55.4, "PBEsol": 45.4, "RPBE": 43.1, "LDA": 47.7}], "agreement": {"margin": 2.0, "all methods": {"on_each_member's_sign": {"agree": 3, "disagree": 0}, "on_each_pair's_order": {"agree": 3, "disagree": 0}}, "PBEsol against r2SCAN": {"on_each_member's_sign": {"agree": 3, "disagree": 0}, "on_each_pair's_order": {"agree": 3, "disagree": 0}, "mean_difference": -8.93, "mean_absolute_difference_as_percent_of_the_mean_size": 13.8, "mean_absolute_difference_in_changes_between_members_as_percent_of_their_mean_size": 12.0}, "RPBE against r2SCAN": {"on_each_member's_sign": {"agree": 3, "disagree": 0}, "on_each_pair's_order": {"agree": 3, "disagree": 0}, "mean_difference": -11.4, "mean_absolute_difference_as_percent_of_the_mean_size": 17.6, "mean_absolute_difference_in_changes_between_members_as_percent_of_their_mean_size": 10.5}, "LDA against r2SCAN": {"on_each_member's_sign": {"agree": 3, "disagree": 0}, "on_each_pair's_order": {"agree": 3, "disagree": 0}, "mean_difference": -6.1, "mean_absolute_difference_as_percent_of_the_mean_size": 9.4, "mean_absolute_difference_in_changes_between_members_as_percent_of_their_mean_size": 18.0}}}]}